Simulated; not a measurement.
{"formula": "CoPS3", "space_group": "C2/m", "property": "sound speeds, the Debye temperature, and rough estimates of the thermal conductivity", "method": {"name": "Christoffel's equation for sound, starting from the crystal as relaxed in optB86b-vdW", "program": "VASP 6.6.1", "run_in": "optB86b-vdW", "by_quantity": ["Debye temperature, longitudinal speed of sound, transverse speed of sound: optB86b-vdW, from the elastic constants"], "in_general": "The elastic constants, from strained cells in the ground state's own method, give the speeds and the Debye temperature. Cahill's model gives the conductivity of a glass, and Slack's formula a rough one for the crystal, with no scattering calculated and the anharmonicity guessed from Poisson's ratio. In our test on 51 measured crystals, with r²SCAN's elastic constants, Slack's was typically off by a factor of 2.6, either way. The ground state's own program gives the stresses. Our own scripts fit the elastic constants to them, and apply the published formulas."}, "structure": {"cell": {"a": 5.807, "b": 10.018, "c": 6.28, "beta": 107.63}, "sites": [["Co", "4g", 0, 0.1673, 0], ["P", "4i", 0.438, 0, 0.8129], ["S", "4i", 0.207, 0, 0.2268], ["S", "8j", 0.2412, 0.1831, 0.7725]], "relaxed_in": "optB86b-vdW", "starting_structure": "a calculated one from the Materials Project"}, "values": {"longitudinal_sound_speed_of_a_polycrystal_in_km/s": 4.3, "shear_sound_speed_of_a_polycrystal_in_km/s": 2.22, "Debye_mean_of_the_sound_speeds_in_km/s": 2.14, "highest_sound_speed_in_any_direction_in_km/s": 6.16, "lowest_sound_speed_in_any_direction_in_km/s": 1.11, "acoustic_impedance_of_a_polycrystal_in_MRayl": 15.3, "Debye_temperature_from_the_elastic_constants_in_K": 246, "least_lattice_thermal_conductivity_at_300_K_by_Cahill's_model_in_W/(m_K)": 0.68, "lattice_thermal_conductivity_at_300_K_by_Slack's_formula_in_W/(m_K)": null}, "notes_on_the_results": {"notes": ["Sound, from the elastic constants by VASP's optB86b-vdW: in a polycrystal 4.30 km/s lengthwise and 2.22 in shear, from a bulk modulus of 42.2 GPa, a shear modulus of 17.5 GPa and a density of 3.55 g/cm³. Its acoustic impedance is 15.3 MRayl.", "The three waves' speeds in km/s are 6.08, 3.24 and 1.45 along a; 6.16, 3.24 and 1.11 along b; 3.17, 2.09 and 1.49 along c. Over all directions they range from 1.11 to 6.16.", "Debye temperature: 246 K, from a mean speed of 2.14 km/s, which is over the single crystal's directions and weights the slowest waves most.", "Cahill's model gives 0.68 W/(m K) at 300 K for the conductivity that its lattice would have as a glass, which is roughly the least that it could have.", "In optB86b-vdW it is a metal, whose electrons carry and scatter heat, so Slack's estimate is left out."]}, "run_times": {"this_calculation": ["The learned potential PET-OMat, finite-difference Hessian to precondition DFT's relaxation, 8 runs (10 atoms): 12 to 18 s each on 4 vCPUs (Intel Xeon), summing to 1.9 min.", "VASP, optB86b-vdW relaxation in a fixed cell for the elastic constants, 8 runs (10 atoms, 900 k-points): from 13 min (4 steps) to 69 min (5 steps) on 16 vCPUs, summing to 4.6 h.", "Together these used 74 vCPU-hours."]}}